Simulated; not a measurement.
{"material": "amorphous SiO₂/largely crystalline HfO₂ with an oxide layer of 50% Be and 50% Cs", "family": "dipole layers between amorphous silica and largely crystalline hafnia", "design": {"dopant": "Cs", "codopant": "Be", "share": 50}, "added_cations_1e14_per_cm2": {"Be": 3.63, "Cs": 3.63}, "method": "Learned potentials made this structure. NEP89 quenched the two films, and PET-MAD relaxed them, and then, with every mass set to 25 u, melted the middle of the stack at 5000 K, held it at 3200 K for 4.5 ps, cooled it to 1400 K in 9 ps and then to 100 K, and relaxed it. r²SCAN at 500 eV (PAW, Γ point, dipole correction) then relaxed it for up to 12 steps, towards 0.12 eV/Å. Atoms tagged 0 stayed where the potentials put them, and those tagged 2 moved as one body. The undoped stacks' and crystalline oxides' values were calculated beforehand in the DFT code, with the same PAW files. A threshold shift is the vacuum step of a blank, which is the same stack with a layer of HfO₂, less this stack's.", "check_against_measurements": "This method missed its check: for six elements, differences between mean shifts were 0.32 V off, where 0.25 was allowed and predicting no change gives 0.44. That supports a large change's direction, and not its size. The other quantities are unchecked. No measured shift was compared for Be. No measured shift was compared for Cs.", "limits": "There is no silicon channel, gate metal or fixed charge, and the layer was put at the interface by hand. The potentials have no explicit long-range electrostatics. PET-MAD's energies favour large dipoles more than r²SCAN's do, so it probably exaggerates differences between layers. The slab's free faces can set its gap. The melt's height is fixed by an assumed volume for each oxide, which the added thickness mostly repeats.", "note": "This is one small glass. Its step scatters from glass to glass by 0.6 to 1.2 V, depending on the layer, so only the mean of many is a prediction. A state's shares are as the DFT code divides it among the atoms, and another division would give other shares.", "zero_of_the_shifts": "The blank only adds HfO₂ to HfO₂, which should shift nothing, yet its vacuum step lies 0.26 ± 0.05 V from that of the stack with no layer, for an unknown cause. So the zero of these shifts is unsure by about that much, and those from the blank were mostly more negative than the measured ones.", "threshold_shift_of_all_cells_V": {"mean": -1.373, "standard_error": 0.101, "cells": 124, "mean_from_the_stack_with_no_layer": -1.105}, "r2SCAN": {"vacuum_step_hafnia_less_silica_eV": -0.314, "slab_gap_eV": 4.035, "highest_filled_state_shares": {"O": 0.95, "Si": 0.0, "Hf": 0.04, "Cs": 0.01, "Be": 0.0}, "lowest_empty_state_shares": {"O": 0.63, "Si": 0.23, "Hf": 0.03, "Cs": 0.09, "Be": 0.02}, "threshold_shift_V": -1.541, "largest_force_left_eV_per_angstrom": 0.101, "dopants": {"Be": {"effective_coordination_number": 3.16, "oxygen_bond_angstrom": 1.557, "share_of_its_oxygens_on_Si": 0.45, "share_of_its_oxygens_on_Hf": 0.64}, "Cs": {"effective_coordination_number": 6.64, "oxygen_bond_angstrom": 3.203, "share_of_its_oxygens_on_Si": 0.83, "share_of_its_oxygens_on_Hf": 0.52}}, "Si_O_Si_bridges": 40, "oxygens_on_one_Si": 16, "O_O_bonds": 0}, "structure_from_the_learned_potentials": {"cell_angstrom": [10.5, 10.5, 29.0], "elements": "O O O O O O O O O O Si O O Si O Si O Si Si Si O O Si O Si Si O O O O O O O O O Si Si Si Si O O O O Si Si Si Si O O O O O O Si O Si Si Si O Si Si O O O Si O O O O O O O Hf O O Hf O O O Hf Hf O Hf O Hf Hf Hf Hf O Hf O O Hf O O O Hf Hf Hf O O O O O O O O O O O O Hf Hf O Hf Hf O O O Hf O O Hf O O O O O Hf O O O O O O Hf O O Hf O O O O Hf O Cs O Cs Be Be O O Cs Be O Be O Cs", "tags": "00000010100110011001011100111000000101111111001101010010101110101011111111121122221111221121212211222221111222121122121111112121212212212211222211111111111111", "positions_angstrom": [[5.554, 1.892, 6.252], [6.562, 4.452, 5.744], [10.26, 9.547, 7.69], [0.335, 1.472, 8.808], [4.855, 10.169, 7.617], [3.696, 0.195, 5.276], [7.58, 3.794, 10.046], [0.95, 10.071, 5.363], [0.306, 1.398, 15.011], [6.982, 8.707, 7.718], [5.445, 3.518, 6.546], [3.066, 7.588, 13.551], [3.22, 9.22, 10.35], [2.313, 3.588, 6.18], [0.058, 5.784, 7.955], [4.264, 6.371, 9.524], [9.696, 1.055, 17.634], [0.138, 5.9, 6.341], [1.889, 1.726, 8.412], [4.673, 8.358, 18.992], [4.656, 7.613, 8.522], [3.853, 6.78, 11.051], [3.317, 6.357, 12.532], [5.321, 2.84, 11.51], [2.177, 0.62, 5.736], [10.296, 10.442, 9.018], [3.847, 2.679, 13.755], [3.298, 0.894, 11.968], [7.678, 3.747, 12.509], [8.821, 9.131, 5.659], [3.919, 3.954, 6.089], [5.776, 3.847, 8.136], [0.394, 7.495, 5.991], [2.238, 0.575, 7.345], [6.264, 9.827, 5.476], [2.716, 0.193, 10.612], [7.304, 8.705, 6.104], [0.47, 0.792, 16.573], [1.202, 5.868, 9.223], [6.206, 9.617, 9.906], [8.848, 10.323, 9.677], [2.866, 5.7, 8.912], [1.826, 5.645, 12.483], [1.418, 4.24, 11.774], [7.601, 5.665, 6.186], [6.919, 4.729, 8.94], [7.846, 4.047, 14.112], [6.104, 8.893, 18.433], [7.612, 5.646, 7.809], [0.766, 4.7, 10.333], [9.173, 5.46, 5.74], [9.883, 8.861, 18.67], [2.057, 3.175, 7.728], [10.387, 9.056, 6.147], [1.022, 10.033, 10.178], [5.102, 0.3, 6.132], [3.856, 2.483, 12.169], [5.566, 8.991, 8.482], [1.076, 7.346, 9.844], [0.241, 2.978, 14.456], [6.942, 2.906, 11.302], [7.103, 7.134, 5.65], [4.392, 5.32, 13.107], [1.957, 2.213, 5.314], [7.551, 10.266, 10.715], [1.336, 4.87, 5.83], [5.754, 5.663, 9.74], [9.098, 3.118, 14.598], [2.765, 3.424, 11.423], [7.873, 9.504, 12.057], [2.895, 1.445, 9.616], [7.355, 1.38, 11.081], [1.646, 3.677, 17.416], [6.814, 1.495, 18.155], [7.288, 3.828, 17.209], [1.337, 7.236, 22.192], [3.496, 7.958, 17.956], [8.416, 4.56, 19.476], [8.336, 5.871, 23.667], [10.087, 4.571, 23.296], [4.839, 1.987, 22.194], [4.839, 5.868, 23.664], [10.234, 5.713, 19.587], [8.351, 7.112, 20.063], [8.524, 2.714, 18.35], [6.756, 5.775, 19.478], [6.585, 9.82, 23.294], [6.59, 4.575, 23.294], [6.407, 3.632, 14.698], [6.294, 0.118, 19.577], [6.585, 8.348, 21.902], [7.193, 6.428, 17.673], [1.336, 1.986, 22.196], [1.178, 1.585, 20.131], [1.336, 8.676, 23.717], [8.335, 0.618, 23.671], [8.566, 5.37, 16.792], [10.128, 0.21, 19.644], [10.085, 9.822, 23.294], [3.088, 3.097, 21.91], [10.087, 3.098, 21.908], [8.334, 8.677, 23.714], [4.84, 3.428, 23.721], [4.249, 0.862, 17.873], [3.112, 3.034, 18.947], [1.256, 7.046, 19.919], [4.918, 7.005, 19.951], [4.833, 0.618, 23.666], [10.087, 8.347, 21.904], [3.087, 8.349, 21.904], [3.978, 3.379, 16.531], [8.336, 7.236, 22.189], [3.164, 4.945, 19.722], [2.737, 5.45, 17.87], [4.836, 7.236, 22.19], [3.088, 4.571, 23.296], [8.689, 1.828, 20.09], [1.338, 5.867, 23.665], [8.147, 9.853, 19.933], [5.046, 2.684, 18.098], [1.607, 9.857, 19.046], [1.213, 3.859, 15.383], [1.154, 8.204, 17.899], [8.262, 5.505, 14.74], [8.338, 3.428, 23.721], [10.143, 6.465, 17.685], [10.084, 5.819, 21.709], [5.183, 4.464, 19.312], [8.337, 1.985, 22.196], [1.155, 4.35, 19.513], [1.336, 3.425, 23.724], [3.079, 0.57, 21.71], [4.037, 6.128, 15.653], [3.087, 5.82, 21.71], [10.082, 0.569, 21.711], [2.987, 0.808, 19.484], [4.836, 8.676, 23.718], [6.584, 0.57, 21.71], [4.543, 4.274, 14.849], [4.95, 1.732, 20.123], [1.334, 0.617, 23.668], [6.588, 5.82, 21.707], [6.59, 3.098, 21.907], [3.085, 9.823, 23.295], [0.546, 3.333, 12.85], [7.578, 0.471, 14.983], [10.015, 3.836, 17.443], [3.502, 10.491, 15.202], [3.241, 6.634, 16.966], [1.825, 8.603, 10.054], [4.359, 9.654, 19.942], [0.734, 9.719, 16.421], [6.767, 6.994, 12.252], [8.573, 8.494, 19.365], [1.662, 1.661, 17.236], [2.971, 7.07, 15.004], [1.972, 7.372, 16.132], [0.06, 8.133, 13.582]]}, "structure_after_r2SCAN": {"cell_angstrom": [10.5, 10.5, 29.0], "elements": "O O O O O O O O O O Si O O Si O Si O Si Si Si O O Si O Si Si O O O O O O O O O Si Si Si Si O O O O Si Si Si Si O O O O O O Si O Si Si Si O Si Si O O O Si O O O O O O O Hf O O Hf O O O Hf Hf O Hf O Hf Hf Hf Hf O Hf O O Hf O O O Hf Hf Hf O O O O O O O O O O O O Hf Hf O Hf Hf O O O Hf O O Hf O O O O O Hf O O O O O O Hf O O Hf O O O O Hf O Cs O Cs Be Be O O Cs Be O Be O Cs", "tags": "00000010100110011001011100111000000101111111001101010010101110101011111111121122221111221121212211222221111222121122121111112121212212212211222211111111111111", "positions_angstrom": [[5.554, 1.892, 6.252], [6.562, 4.452, 5.744], [10.26, 9.547, 7.69], [0.335, 1.472, 8.808], [4.855, 10.169, 7.617], [3.696, 0.195, 5.276], [7.594, 3.741, 9.976], [0.95, 10.071, 5.363], [0.363, 1.31, 14.78], [6.982, 8.707, 7.718], [5.445, 3.518, 6.546], [3.113, 7.547, 13.415], [3.228, 9.189, 10.29], [2.313, 3.588, 6.18], [0.058, 5.784, 7.955], [4.264, 6.348, 9.475], [9.775, 0.964, 17.377], [0.138, 5.9, 6.341], [1.889, 1.726, 8.412], [4.791, 8.309, 18.726], [4.656, 7.613, 8.522], [3.822, 6.762, 10.969], [3.32, 6.288, 12.433], [5.316, 2.774, 11.387], [2.177, 0.62, 5.736], [10.296, 10.442, 9.018], [3.863, 2.635, 13.644], [3.284, 0.852, 11.914], [7.68, 3.711, 12.405], [8.821, 9.131, 5.659], [3.919, 3.954, 6.089], [5.776, 3.847, 8.136], [0.394, 7.495, 5.991], [2.238, 0.575, 7.345], [6.264, 9.827, 5.476], [2.712, 0.156, 10.563], [7.304, 8.705, 6.104], [0.555, 0.705, 16.334], [1.22, 5.854, 9.19], [6.203, 9.608, 9.895], [8.852, 10.294, 9.663], [2.873, 5.688, 8.833], [1.831, 5.576, 12.41], [1.424, 4.184, 11.678], [7.601, 5.665, 6.186], [6.919, 4.729, 8.94], [7.872, 3.957, 14.002], [6.203, 8.857, 18.136], [7.612, 5.646, 7.809], [0.773, 4.662, 10.249], [9.173, 5.46, 5.74], [9.959, 8.793, 18.398], [2.057, 3.175, 7.728], [10.387, 9.056, 6.147], [1.033, 10.019, 10.161], [5.102, 0.3, 6.132], [3.857, 2.443, 12.065], [5.566, 8.991, 8.482], [1.088, 7.32, 9.832], [0.269, 2.898, 14.29], [6.941, 2.856, 11.225], [7.103, 7.134, 5.65], [4.41, 5.235, 12.944], [1.957, 2.213, 5.314], [7.555, 10.231, 10.7], [1.336, 4.87, 5.83], [5.762, 5.656, 9.728], [9.127, 3.031, 14.474], [2.772, 3.381, 11.309], [7.876, 9.46, 12.033], [2.921, 1.408, 9.575], [7.371, 1.335, 11.041], [1.748, 3.586, 17.209], [6.911, 1.403, 17.884], [7.325, 3.782, 17.044], [1.437, 7.175, 21.926], [3.598, 7.898, 17.719], [8.51, 4.501, 19.212], [8.437, 5.809, 23.402], [10.187, 4.51, 23.031], [4.939, 1.926, 21.929], [4.939, 5.806, 23.398], [10.317, 5.626, 19.348], [8.449, 7.04, 19.805], [8.607, 2.634, 18.096], [6.834, 5.694, 19.236], [6.685, 9.759, 23.028], [6.69, 4.513, 23.029], [6.436, 3.537, 14.584], [6.415, 0.048, 19.325], [6.686, 8.286, 21.636], [7.271, 6.395, 17.441], [1.436, 1.924, 21.93], [1.267, 1.514, 19.862], [1.436, 8.615, 23.451], [8.435, 0.557, 23.405], [8.64, 5.31, 16.612], [10.222, 0.131, 19.392], [10.185, 9.76, 23.029], [3.188, 3.036, 21.644], [10.187, 3.036, 21.643], [8.434, 8.616, 23.448], [4.94, 3.366, 23.455], [4.333, 0.804, 17.604], [3.204, 2.94, 18.724], [1.332, 6.985, 19.656], [5.055, 6.97, 19.689], [4.934, 0.557, 23.401], [10.187, 8.286, 21.639], [3.187, 8.287, 21.639], [3.997, 3.324, 16.352], [8.436, 7.174, 21.924], [3.25, 4.836, 19.51], [2.836, 5.376, 17.671], [4.936, 7.174, 21.924], [3.188, 4.51, 23.031], [8.77, 1.758, 19.828], [1.438, 5.805, 23.399], [8.248, 9.769, 19.694], [5.15, 2.614, 17.873], [1.696, 9.784, 18.806], [1.269, 3.785, 15.176], [1.239, 8.117, 17.696], [8.295, 5.433, 14.571], [8.438, 3.367, 23.455], [10.224, 6.382, 17.444], [10.184, 5.757, 21.443], [5.268, 4.386, 19.095], [8.437, 1.924, 21.931], [1.247, 4.27, 19.284], [1.436, 3.364, 23.458], [3.18, 0.508, 21.444], [4.135, 6.09, 15.479], [3.187, 5.759, 21.444], [10.183, 0.508, 21.446], [3.079, 0.733, 19.22], [4.937, 8.614, 23.452], [6.684, 0.508, 21.444], [4.588, 4.222, 14.707], [5.065, 1.665, 19.851], [1.434, 0.556, 23.403], [6.689, 5.758, 21.441], [6.69, 3.037, 21.642], [3.186, 9.762, 23.029], [0.523, 3.252, 12.683], [7.629, 0.278, 14.891], [10.097, 3.75, 17.223], [3.602, 10.378, 15.008], [3.32, 6.567, 16.788], [1.831, 8.574, 10.033], [4.473, 9.594, 19.686], [0.827, 9.638, 16.176], [6.77, 6.955, 12.266], [8.667, 8.416, 19.109], [1.744, 1.574, 16.991], [3.047, 7.014, 14.849], [2.033, 7.265, 15.951], [0.078, 8.044, 13.57]]}, "run_times": ["melt and quench of 2 cells with the learned potential PET-MAD, 64 runs (158 atoms): 2,095 to 4,221 s each on 4 vCPUs (AMD EPYC, Intel Xeon).", "r²SCAN relaxation, 125 runs (158 atoms): 93 to 1,151 s each on 16 vCPUs (AMD EPYC, Intel Xeon).", "HSE06 single point, 4 runs (158 atoms): 336 to 896 s each on 16 vCPUs (AMD EPYC, Intel Xeon)."]}